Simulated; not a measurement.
{"material": "amorphous SiO₂/largely crystalline HfO₂ with an oxide layer of 75% Sm and 25% Zr", "family": "dipole layers between amorphous silica and largely crystalline hafnia", "design": {"dopant": "Zr", "codopant": "Sm", "share": 75}, "added_cations_1e14_per_cm2": {"Sm": 5.44, "Zr": 1.81}, "method": "Learned potentials made this structure. NEP89 quenched the two films, and PET-MAD relaxed them, and then, with every mass set to 25 u, melted the middle of the stack at 5000 K, held it at 3200 K for 4.5 ps, cooled it to 1400 K in 9 ps and then to 100 K, and relaxed it. r²SCAN in our DFT code at 500 eV (PAW, Γ point, dipole correction) then relaxed it for up to 12 steps, towards 0.12 eV/Å. Atoms tagged 0 stayed where the potentials put them, and those tagged 2 moved as one body. The undoped stacks' and crystalline oxides' values were calculated beforehand in our DFT code, with the same PAW files. A threshold shift is the vacuum step of a blank, which is the same stack with a layer of HfO₂, less this stack's. The learned potential is poor for open 4f shells, so it melted Y in place of Sm, and only the DFT relaxation tells the two apart. There Sm is trivalent, with its 4f electrons held in the core, so their levels are left out of the gap.", "check_against_measurements": "This method missed its check: for six elements, differences between mean shifts were 0.32 V off, where 0.25 was allowed and predicting no change gives 0.44. That supports a large change's direction, and not its size. The other quantities are unchecked. No measured shift was compared for Sm. No measured shift was compared for Zr.", "limits": "There is no silicon channel, gate metal or fixed charge, and the layer was put at the interface by hand. The potentials have no explicit long-range electrostatics. PET-MAD's energies favour large dipoles more than r²SCAN's do, so it probably exaggerates differences between layers. The slab's free faces can set its gap. The melt's height is fixed by an assumed volume for each oxide, which the added thickness mostly repeats.", "note": "This is one small glass. Its step scatters from glass to glass by 0.6 to 1.2 V, depending on the layer, so only the mean of many is a prediction. A state's shares are as our DFT code divides it among the atoms, and another division would give other shares.", "caution": "Some of these results are doubtful; see the notes after them.", "zero_of_the_shifts": "The blank only adds HfO₂ to HfO₂, which should shift nothing, yet its vacuum step lies 0.26 ± 0.05 V from that of the stack with no layer, for an unknown cause. So the zero of these shifts is unsure by about that much, and those from the blank were mostly more negative than the measured ones.", "threshold_shift_of_all_cells_V": {"mean": -0.406, "standard_error": 0.067, "cells": 128, "mean_from_the_stack_with_no_layer": -0.142}, "r2SCAN": {"vacuum_step_hafnia_less_silica_eV": -2.138, "slab_gap_eV": 4.16, "highest_filled_state_shares": {"Si": 0.03, "O": 0.95, "Hf": 0.0, "Zr": 0.0, "Sm": 0.02}, "lowest_empty_state_shares": {"Si": 0.0, "O": 0.4, "Hf": 0.1, "Zr": 0.34, "Sm": 0.15}, "threshold_shift_V": 0.444, "largest_force_left_eV_per_angstrom": 0.11, "dopants": {"Sm": {"effective_coordination_number": 5.07, "oxygen_bond_angstrom": 2.32, "share_of_its_oxygens_on_Si": 0.67, "share_of_its_oxygens_on_Hf": 0.33}, "Zr": {"effective_coordination_number": 5.56, "oxygen_bond_angstrom": 2.098, "share_of_its_oxygens_on_Si": 0.5, "share_of_its_oxygens_on_Hf": 0.3}}, "Si_O_Si_bridges": 37, "oxygens_on_one_Si": 22, "O_O_bonds": 0}, "structure_from_the_learned_potentials": {"cell_angstrom": [10.5, 10.5, 29.0], "elements": "Si O O O O O Si O O O O O Si Si O Si O O O Si O O O Si O Si Si Si O O Si Si O Si Si Si O O O Si Si O Si O O Si O O O O O Si O Si O O O O Si O Si O Si O O O O O O O O O O O O O O O Hf Hf O O O O O Hf Hf Hf Hf O O O O O O O Hf O Hf Hf O Hf O Hf Hf O O O O O Hf O O O O O O Hf O O O Hf O O Hf Hf O Hf O O Hf O Hf Hf O Hf O O O O O O Hf Hf O Zr O Zr O O Sm O O Sm Sm O O O Sm Sm Sm O O O O", "tags": "110111110011111110000100100001110110001000001000001010101010001011100111111222121221212111212211212222212221112112122112121111122212212211122211111111111111111111111", "positions_angstrom": [[10.078, 2.849, 11.191], [3.852, 3.659, 11.188], [5.498, 1.942, 7.591], [5.484, 6.955, 11.199], [10.074, 6.31, 11.474], [3.583, 8.028, 9.694], [2.536, 6.931, 9.174], [8.902, 7.295, 18.215], [8.62, 5.064, 6.492], [3.021, 6.167, 7.798], [5.468, 0.033, 14.071], [8.33, 7.552, 13.288], [4.993, 8.31, 10.462], [7.05, 3.237, 12.316], [3.512, 7.372, 14.858], [9.343, 6.379, 16.927], [6.66, 7.938, 15.368], [2.45, 4.68, 5.589], [6.457, 4.384, 7.821], [3.416, 8.642, 6.053], [3.221, 0.674, 7.231], [8.09, 5.907, 9.099], [1.993, 8.897, 6.849], [6.089, 3.212, 6.769], [1.523, 5.116, 12.664], [8.752, 9.887, 7.114], [2.376, 6.126, 6.283], [6.188, 8.374, 7.604], [5.011, 3.895, 5.766], [4.024, 1.53, 9.701], [2.393, 8.564, 14.668], [4.348, 10.33, 12.947], [9.232, 0.253, 5.814], [8.124, 8.254, 14.745], [0.883, 5.401, 11.178], [0.744, 7.982, 7.375], [3.233, 3.182, 7.584], [9.786, 8.64, 7.286], [1.079, 7.594, 8.908], [7.53, 5.58, 7.608], [8.826, 3.444, 6.393], [0.48, 1.343, 7.432], [0.002, 1.269, 5.872], [3.533, 9.895, 5.022], [2.264, 5.953, 10.453], [3.462, 3.5, 5.985], [7.404, 2.807, 5.922], [4.726, 8.61, 6.986], [8.807, 0.345, 8.433], [3.287, 2.171, 5.078], [1.716, 9.166, 16.1], [3.953, 1.818, 8.133], [6.091, 2.246, 11.418], [2.821, 0.724, 5.625], [0.359, 4.074, 10.449], [9.991, 2.781, 5.465], [8.557, 3.294, 11.595], [9.069, 2.975, 7.935], [3.986, 4.082, 15.599], [6.768, 6.92, 7.186], [9.789, 1.638, 8.492], [0.836, 6.633, 6.445], [4.472, 2.189, 11.144], [7.237, 9.408, 6.94], [4.8, 9.435, 11.621], [10.15, 1.708, 10.055], [6.465, 4.767, 12.137], [3.229, 7.18, 5.372], [1.272, 0.677, 5.111], [8.654, 9.732, 15.107], [7.139, 2.937, 13.881], [6.073, 8.61, 9.243], [9.118, 5.358, 20.399], [6.183, 5.458, 19.836], [9.035, 1.701, 20.295], [10.107, 5.362, 23.928], [2.05, 5.368, 23.968], [7.618, 3.62, 22.16], [2.49, 1.938, 18.827], [0.902, 0.112, 23.548], [9.113, 10.469, 18.241], [10.144, 3.612, 21.971], [2.051, 8.862, 23.968], [4.272, 9.129, 16.672], [4.851, 5.374, 23.909], [10.45, 0.025, 19.815], [3.482, 8.867, 22.433], [10.406, 3.692, 19.957], [2.49, 5.235, 18.391], [3.724, 8.988, 19.979], [4.853, 1.873, 23.911], [0.983, 8.602, 19.324], [10.144, 7.114, 21.972], [4.893, 7.119, 21.951], [8.704, 2.114, 16.5], [3.77, 1.762, 20.374], [8.735, 5.37, 22.456], [1.155, 8.031, 13.818], [8.734, 1.87, 22.455], [0.902, 7.115, 23.55], [7.62, 7.122, 22.16], [6.143, 0.122, 23.543], [4.852, 8.871, 23.907], [2.669, 9.183, 18.029], [0.903, 3.614, 23.55], [2.364, 0.114, 22.15], [4.892, 3.617, 21.955], [3.487, 7.02, 18.01], [9.301, 7.346, 15.623], [3.47, 3.989, 14.037], [6.144, 3.621, 23.543], [1.177, 3.438, 18.215], [9.159, 3.476, 18.487], [7.292, 5.372, 23.972], [3.725, 3.611, 18.58], [2.366, 3.617, 22.153], [10.107, 8.87, 23.927], [7.579, 8.888, 18.696], [6.135, 7.557, 18.042], [2.053, 1.863, 23.967], [6.355, 1.828, 20.086], [6.144, 7.122, 23.54], [6.299, 8.933, 20.181], [1.043, 1.822, 20.215], [5.016, 7.076, 19.769], [5.008, 7.303, 16.261], [3.828, 0.5, 18.175], [3.483, 1.866, 22.436], [7.294, 1.873, 23.978], [7.616, 0.123, 22.161], [5.372, 3.684, 19.775], [7.291, 8.873, 23.973], [3.482, 5.369, 22.435], [5.138, 0.175, 19.845], [2.363, 7.117, 22.148], [8.734, 8.872, 22.454], [9.028, 8.845, 20.297], [2.684, 4.59, 16.394], [1.075, 5.461, 19.859], [4.891, 0.12, 21.954], [10.111, 1.864, 23.924], [10.142, 0.11, 21.969], [10.216, 7.009, 19.881], [7.873, 1.85, 18.588], [0.056, 4.518, 14.792], [10.224, 3.611, 16.657], [8.501, 5.07, 16.479], [1.421, 3.358, 13.955], [3.822, 1.243, 12.3], [5.197, 5.211, 15.771], [5.247, 0.475, 16.134], [6.468, 3.188, 18.023], [0.836, 2.151, 15.574], [10.231, 0.223, 16.187], [4.168, 5.348, 12.268], [3.045, 9.763, 13.764], [6.546, 0.101, 18.074], [4.72, 2.652, 15.915], [7.732, 6.299, 11.128], [10.332, 6.503, 13.696], [6.917, 3.667, 15.882], [3.657, 5.533, 20.219], [1.268, 0.347, 18.134], [0.423, 2.454, 12.516], [0.297, 5.798, 17.348]]}, "structure_after_r2SCAN": {"cell_angstrom": [10.5, 10.5, 29.0], "elements": "Si O O O O O Si O O O O O Si Si O Si O O O Si O O O Si O Si Si Si O O Si Si O Si Si Si O O O Si Si O Si O O Si O O O O O Si O Si O O O O Si O Si O Si O O O O O O O O O O O O O O O Hf Hf O O O O O Hf Hf Hf Hf O O O O O O O Hf O Hf Hf O Hf O Hf Hf O O O O O Hf O O O O O O Hf O O O Hf O O Hf Hf O Hf O O Hf O Hf Hf O Hf O O O O O O Hf Hf O Zr O Zr O O Sm O O Sm Sm O O O Sm Sm Sm O O O O", "tags": "110111110011111110000100100001110110001000001000001010101010001011100111111222121221212111212211212222212221112112122112121111122212212211122211111111111111111111111", "positions_angstrom": [[10.207, 2.791, 11.114], [3.987, 3.642, 11.165], [5.498, 1.942, 7.591], [5.664, 6.974, 11.191], [10.352, 6.136, 11.432], [3.683, 7.997, 9.683], [2.595, 6.954, 9.154], [9.334, 6.992, 18.149], [8.62, 5.064, 6.492], [3.021, 6.167, 7.798], [5.912, -0.067, 13.782], [8.706, 7.4, 13.236], [5.105, 8.28, 10.42], [7.22, 3.14, 12.184], [3.982, 7.158, 14.604], [9.799, 6.182, 16.818], [7.01, 7.74, 15.231], [2.45, 4.68, 5.589], [6.457, 4.384, 7.821], [3.416, 8.642, 6.053], [3.221, 0.674, 7.231], [8.183, 5.894, 9.05], [1.993, 8.897, 6.849], [6.089, 3.212, 6.769], [1.823, 4.896, 12.542], [8.752, 9.887, 7.114], [2.376, 6.126, 6.283], [6.188, 8.374, 7.604], [5.011, 3.895, 5.766], [4.044, 1.499, 9.699], [2.858, 8.369, 14.56], [4.62, 10.316, 12.862], [9.232, 0.253, 5.814], [8.468, 8.111, 14.664], [1.138, 5.228, 11.085], [0.744, 7.982, 7.375], [3.233, 3.182, 7.584], [9.786, 8.64, 7.286], [1.133, 7.618, 8.914], [7.53, 5.58, 7.608], [8.826, 3.444, 6.393], [0.48, 1.343, 7.432], [0.002, 1.269, 5.872], [3.533, 9.895, 5.022], [2.434, 5.911, 10.384], [3.462, 3.5, 5.985], [7.404, 2.807, 5.922], [4.726, 8.61, 6.986], [8.807, 0.345, 8.433], [3.287, 2.171, 5.078], [2.163, 8.792, 16.024], [3.953, 1.818, 8.133], [6.232, 2.212, 11.254], [2.821, 0.724, 5.625], [0.608, 3.916, 10.345], [9.991, 2.781, 5.465], [8.705, 3.382, 11.426], [9.069, 2.975, 7.935], [4.365, 3.844, 15.475], [6.768, 6.92, 7.186], [9.789, 1.638, 8.492], [0.836, 6.633, 6.445], [4.591, 2.178, 11.091], [7.237, 9.408, 6.94], [4.872, 9.446, 11.507], [10.19, 1.614, 10.038], [6.608, 4.668, 12.213], [3.229, 7.18, 5.372], [1.272, 0.677, 5.111], [8.888, 9.618, 14.986], [7.472, 2.623, 13.669], [6.147, 8.631, 9.218], [9.646, 5.07, 20.237], [6.707, 5.151, 19.632], [9.59, 1.438, 20.113], [10.668, 5.073, 23.76], [2.611, 5.079, 23.8], [8.179, 3.331, 21.992], [3.012, 1.665, 18.677], [1.463, -0.177, 23.38], [9.628, 10.188, 18.088], [10.705, 3.322, 21.803], [2.612, 8.572, 23.8], [4.706, 8.86, 16.498], [5.412, 5.085, 23.742], [10.978, -0.259, 19.653], [4.043, 8.577, 22.265], [10.902, 3.4, 19.787], [3.01, 4.97, 18.29], [4.264, 8.704, 19.832], [5.414, 1.584, 23.743], [1.506, 8.313, 19.177], [10.705, 6.825, 21.804], [5.454, 6.829, 21.783], [9.234, 1.869, 16.341], [4.329, 1.5, 20.203], [9.296, 5.08, 22.288], [1.649, 7.903, 13.627], [9.295, 1.58, 22.287], [1.463, 6.825, 23.382], [8.181, 6.832, 21.992], [6.704, -0.167, 23.375], [5.412, 8.582, 23.739], [3.177, 8.91, 17.919], [1.464, 3.324, 23.382], [2.925, -0.175, 21.982], [5.452, 3.328, 21.787], [4.011, 6.744, 17.88], [9.688, 7.293, 15.614], [3.774, 3.773, 13.955], [6.705, 3.332, 23.375], [1.67, 3.168, 18.071], [9.625, 3.247, 18.324], [7.852, 5.082, 23.804], [4.228, 3.338, 18.431], [2.927, 3.328, 21.985], [10.668, 8.581, 23.759], [8.086, 8.614, 18.572], [6.623, 7.305, 17.874], [2.614, 1.574, 23.8], [6.914, 1.544, 19.949], [6.705, 6.832, 23.372], [6.829, 8.633, 20.057], [1.594, 1.541, 20.071], [5.563, 6.782, 19.609], [5.414, 7.034, 16.134], [4.344, 0.213, 18.048], [4.044, 1.577, 22.268], [7.855, 1.584, 23.81], [8.177, -0.166, 21.993], [5.885, 3.377, 19.61], [7.852, 8.584, 23.806], [4.043, 5.08, 22.267], [5.679, -0.099, 19.685], [2.924, 6.828, 21.98], [9.295, 8.583, 22.286], [9.572, 8.579, 20.147], [3.126, 4.411, 16.323], [1.594, 5.166, 19.733], [5.452, -0.17, 21.786], [10.672, 1.574, 23.756], [10.703, -0.179, 21.801], [10.742, 6.712, 19.718], [8.397, 1.576, 18.421], [0.549, 4.268, 14.703], [10.734, 3.373, 16.516], [9.005, 4.891, 16.272], [1.795, 3.06, 13.74], [4.006, 1.247, 12.321], [5.581, 4.983, 15.593], [5.782, 0.217, 15.924], [6.932, 2.835, 17.843], [1.344, 1.913, 15.41], [10.709, -0.06, 15.98], [4.331, 5.402, 12.311], [3.456, 9.736, 13.878], [7.064, -0.188, 17.963], [5.091, 2.424, 15.781], [7.957, 6.204, 11.15], [10.743, 6.329, 13.662], [7.373, 3.453, 15.685], [4.203, 5.244, 20.078], [1.794, 0.066, 17.999], [0.499, 2.324, 12.44], [0.756, 5.619, 17.245]]}, "notes_on_the_results": {"known_limit": "Where our DFT code holds a lanthanide's 4f shell in the core, it uses pslibrary's PAW files with an added f projector. That projector was set by agreement with VASP, so a repeat in VASP isn't wholly independent. "}, "run_times": ["melt and quench of 2 cells with the learned potential PET-MAD, 64 runs (165 atoms): 2,221 to 6,675 s each on 4 vCPUs (AMD EPYC, Intel Xeon).", "r²SCAN relaxation in our DFT code, 128 runs (165 atoms): 161 to 1,222 s each on 16 vCPUs (AMD EPYC, Intel Xeon).", "HSE06 single point in our DFT code, 4 runs (165 atoms): 526 to 1,057 s each on 16 vCPUs (AMD EPYC, Intel Xeon)."]}